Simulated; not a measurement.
{"formula": "Rb3AcSb2Se6", "space_group": "C2/m", "property": "relaxed structure and formation energy", "method": {"name": "r²SCAN+rVV10", "program": "dft", "known_error": "On compounds with a large volume per atom in our tests, it missed measured formation enthalpies by 0.06 eV per atom and volumes by 1.7% on average."}, "notes": ["A learned potential took the relaxation's first steps, and DFT finished it. No distortion of lower symmetry was looked for, except any that an order of spins or orbitals brings, so the crystal may be unstable against one.", "The values with spin–orbit coupling rest on a further run, with no atom moved. All the others leave it out.", "The hull is built from a list of measured and predicted phases of these elements, in the same method. Most of those were relaxed by a learned potential and then loosely by DFT, which in a few left the potential's cell as it was.", "A label such as Rb1 counts that element's sites, in the structure's order.", "The formation energy is relative to bcc Rb, fcc Ac, rhombohedral Sb and trigonal Se.", "Our list of phases has no other structure of this formula, so none was compared.", "Actinium has no stable isotope, so this crystal is radioactive.", "The gap in r²SCAN+rVV10 is typically 20 to 30% too narrow, by our tests."], "structure": {"cell": {"a": 7.508, "b": 13.006, "c": 8.325, "beta": 107.57}, "sites": [["Rb", "2a", 0, 0, 0], ["Rb", "4g", 0, 0.3366, 0], ["Ac", "2d", 0, 0.5, 0.5], ["Sb", "4h", 0, 0.1671, 0.5], ["Se", "4i", 0.2162, 0, 0.7026], ["Se", "8j", 0.244, 0.3242, 0.7038]], "relaxed_in": "r²SCAN+rVV10", "before_relaxation": {"source": "a calculated one from the Alexandria database", "space_group": "C2/m", "cell": {"a": 7.606, "b": 13.178, "c": 8.427, "beta": 107.57}, "sites": [["Rb", "2a", 0, 0, 0], ["Rb", "4g", 0, 0.335, 0], ["Ac", "2d", 0, 0.5, 0.5], ["Sb", "4h", 0, 0.1669, 0.5], ["Se", "4i", 0.2167, 0, 0.7], ["Se", "8j", 0.2421, 0.3248, 0.7003]]}}, "values": {"formation_energy_eV_per_atom": -1.206, "energy_above_hull_meV_per_atom": 38, "cohesive_energy_eV_per_atom": 3.55, "band_gap_eV": 1.93, "gap_is_direct": true, "least_direct_gap_eV": 1.93, "density_g_per_cm3": 5.15, "volume_Å3_per_atom": 32.29, "magnetic_order": "none", "formation_energy_with_spin_orbit_eV_per_atom": -1.2, "band_gap_with_spin_orbit_eV": 1.84, "least_direct_gap_with_spin_orbit_eV": 1.84, "dimensions_of_bonding": 3, "is_polar": false, "nearest_neighbours_Å": {"Sb–Se": 2.92, "Ac–Se": 3.09, "Rb–Se": 3.35}, "neighbours": {"Rb1": "6 Se (2 at 3.35 and 4 at 3.48 Å) [RbSe₆ octahedron, angles 76 to 104°]", "Rb2": "6 Se (2 at 3.36, 2 at 3.46 and 2 at 3.49 Å) [RbSe₆ octahedron, angles 76 to 104°]", "Ac": "6 Se (2 at 3.09 and 4 at 3.10 Å) [AcSe₆ octahedron, angles 85 to 95°]", "Sb": "6 Se (4 at 2.92 and 2 at 2.93 Å) [SbSe₆ octahedron, angles 84 to 92°]", "Se1": "2 Sb at 2.92 Å, 1 Ac at 3.09 Å and 3 Rb (1 at 3.35 and 2 at 3.46 Å)", "Se2": "2 Sb at 2.92 and 2.93 Å, 1 Ac at 3.10 Å and 3 Rb (1 at 3.36, 1 at 3.48 and 1 at 3.49 Å)"}, "lowest_mixture_of_other_formulas": [{"formula": "RbSbSe2", "space_group": "P-1", "share_of_atoms": 0.667, "formation_energy_eV_per_atom": -0.819, "structure_is_from": "the Materials Project"}, {"formula": "RbAcSe2", "space_group": "R-3m", "share_of_atoms": 0.333, "formation_energy_eV_per_atom": -2.092, "structure_is_by_analogy": true}], "energy_above_that_mixture_meV_per_atom": 38}, "notes_on_the_results": {"notes": ["Through its 6 Se, Ac shares edges with 6 Sb. Through its 6 Se, Sb shares edges with 3 Ac and 3 Sb. That count leaves out Rb.", "No moments survive from a start with parallel spins.", "The band gap is direct, at the zone-boundary point k = (0, 0, 0.5). The valence bands are as high at Γ, to within 0.01 eV. Here k is in the reciprocal axes of the conventional cell."]}, "run_times": {"relaxation_and_ground_state": ["The learned potential PET-MAD, first guess at the structure, which DFT may not use (12 atoms): 10 s on 4 vCPUs (AMD EPYC).", "r²SCAN+rVV10 single point, 2 runs (12 atoms, 3×3×3 k-mesh): 44 s and 2.0 min (spin-polarised) on 4 vCPUs (Intel Xeon).", "r²SCAN+rVV10 single point (12 atoms, 100 k-points): 30 s on 16 vCPUs (Intel Xeon).", "r²SCAN+rVV10 relaxation (12 atoms, 3×3×3 k-mesh, 5 steps): 62 s on 16 vCPUs (Intel Xeon).", "r²SCAN+rVV10 single point with band energies, 3 runs (12 atoms, 3×3×3 k-mesh): from 13 s (bands at 49 k-points) to 24 s (bands at 76 k-points) on 16 vCPUs, summing to 52 s.", "r²SCAN+rVV10+SOC single point with band energies (12 atoms, 3×3×3 k-mesh, bands at 10 k-points): 95 s on 16 vCPUs (Intel Xeon).", "Together these used 75 vCPU-minutes."]}}